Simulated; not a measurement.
{"formula": "Sr2NiRh3", "space_group": "R-3m", "property": "magnetocrystalline anisotropy and orbital moments", "method": {"name": "r²SCAN with spin–orbit coupling, in the projected form, by second variation, summed by tetrahedra, without the spins' canting", "program": "dft", "known_error": "On 20 ferromagnetic metals in our tests, given their measured structures and orders, it had the measured easy direction for 16 and the anisotropy constant within a factor of two for 10, but another order can reverse its sign. r²SCAN has no unique form for spins that can tilt. On 60 random magnets with small cells, in the DFT code but with smearing, older PAW data and coarser k-meshes, the spin–orbit part in its multicollinear form, which we trust less, differed from the projected form's by a median of 21%, and had the other sign for 6."}, "notes": ["The anisotropy is for 0 K, and includes the dipolar energy. We haven't tested the orbital moments against measurements."], "caution": "The crystal's structure or ground state is in some doubt; see the notes after the results.", "structure": {"cell": {"a": 5.444, "c": 12.891}, "sites": [["Sr", "6c", 0, 0, 0.375], ["Ni", "3a", 0, 0, 0], ["Rh", "9d", 0.5, 0, 0.5]], "relaxed_in": "r²SCAN", "starting_structure": "a calculated one from the Alexandria database"}, "values": {"anisotropy_constant_MJ_per_m3": 0.22, "anisotropy_energy_meV_per_magnetic_atom": 0.15, "easy_axis": "[110]", "hard_axis": "[−0.37 0.37 1]", "direction_is_clear_of_the_k_point_error": true, "orbital_moments_μB": {"spins along [110]": {"Ni": 0.038, "Rh": 0.023}, "spins along [−1 1 −0.20]": {"Ni": 0.044, "Rh": 0.023}}}, "ground_state": {"method": "r²SCAN", "program": "dft", "energy_above_hull_meV_per_atom": 10, "magnetic_order": "ferrimagnetic"}, "notes_on_the_results": {"notes": ["In the calculated order, spins are opposed in 2/3 of the Ni–Ni pairs at 5.32 Å and in 2/3 at 5.44 Å. The real crystal's pattern can be another.", "Spin–orbit coupling is added to the collinear state by second variation. In r²SCAN the spin moments within atomic spheres are Ni ±0.55; Rh 0.18, 0.12 and 0.06 μB.", "The easiest direction is [110]. Spins along [−1 1 −0.20] cost 0.149 meV per magnetic atom more, and along [−0.37 0.37 1], the hardest, 0.303. The barrier between the first two is K = 0.217 MJ/m³, to within about 0.059 from the k-points and how they are summed. The order has less symmetry than the crystal, and these directions are for one of its domains.", "In meV per magnetic atom, the energy along [−1 1 −0.20] less that along [110] is made of +0.113 from spin–orbit coupling in second variation with smearing, +0.036 from removing the smearing and +0.000 from the dipolar fields between the atoms (without a sample's shape). Half the change in each element's spin–orbit energy is Sr −0.002, Ni −0.005, Rh +0.099. That splits what two elements cause together equally between them, and would add up to the first part if second order were exact.", "Orbital moments are means over a site's atoms, projected on orthogonalised (Löwdin) atomic orbitals, in second variation, and positive where parallel to the atom's spin.", "The dipolar part is summed over the spin density of the run without spin–orbit coupling. It leaves out each atom's field on itself, taking an atom to be all the points that lie nearest to it.", "In its projected form, r²SCAN sees the spin density only along the direction that is being tested, so a tilt of the spins away from that direction has no exchange field. Symmetry lets the spins cant when they lie along some of these directions. The projected form leaves out the energy of that canting, which can exceed the whole anisotropy, and reverse its sign.", "The finest k-mesh has 1,536 points. The directions' energies are summed on it by tetrahedra, which have no smearing but converge more slowly with the k-mesh. The density, the spin and orbital moments and the elements' shares have a Gaussian smearing of 0.1 eV. The PAW data and the cutoff, of 528 eV, are the defaults of the DFT code.", "The remaining notes are on the crystal's structure and ground state.", "DFT often gives a metal weak moments that the real one lacks, so this one's may not be real."]}, "run_times": {"this_property": ["r²SCAN single point (12 atoms, 192 k-points, spin-polarised): 63 s on 8 vCPUs (Intel Xeon).", "NumPy and SciPy, dipolar sum over the spin density: 8 s on 8 vCPUs (Intel Xeon).", "r²SCAN single point with force-theorem magnetic anisotropy, continued from the converged state (12 atoms, 192 k-points, 1,536-point k-mesh for the non-self-consistent bands, spin-polarised): 6.5 min on 8 vCPUs (Intel Xeon).", "Together these used 62 vCPU-minutes."]}}